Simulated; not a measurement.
{"formula": "GdPt2AlSi", "space_group": "P4/nmm", "property": "Bader charges", "method": {"name": "r²SCAN, with Bader's analysis of the density", "program": "our DFT code", "known_error": "In our tests on over 100 crystals, our DFT code's and VASP's mean charges of an element differed by 0.01 e in the median, and by about 0.3 e at most, in perchlorates, where our DFT code's match a calculation with all the electrons."}, "notes": ["Sites are numbered by element in the order of the structure's list, and are given only where an element's atoms differ by 0.05 e or more.", "A Bader charge is not an oxidation state: in a salt it's usually smaller, and in an alloy it also counts how the atoms share the space.", "Our own script averages the atoms' charges, and gives any maximum of the density on a bond between two like atoms of a non-metal or metalloid to those atoms.", "Electrons between the atoms, as in an electride, count as an atom's unless the density has a maximum there.", "The values leave out spin–orbit coupling.", "The remaining notes are on the crystal's structure and ground state.", "r²SCAN can choose the wrong magnetic order in a metal."], "caution": "The crystal's structure or ground state is in some doubt; see the notes after the results.", "structure": {"origin_choice": 2, "cell": {"a": 4.174, "c": 10.25}, "sites": [["Gd", "2c", 0.25, 0.25, 0.2471], ["Pt", "2a", 0.75, 0.25, 0], ["Pt", "2c", 0.25, 0.25, 0.6409], ["Al", "2b", 0.75, 0.25, 0.5], ["Si", "2c", 0.25, 0.25, 0.871]], "relaxed_in": "r²SCAN", "starting_structure": "a calculated one from the Open Quantum Materials Database"}, "values": {"mean_charges_e": {"Gd": 1.7, "Pt": -2.24, "Al": 1.86, "Si": 0.92}, "charges_of_unlike_sites_e": {"Pt1": -1.29, "Pt2": -3.19}, "mean_basin_volumes_Å3": {"Gd": 16.9, "Pt": 26.9, "Al": 7.0, "Si": 11.7}}, "ground_state": {"method": "r²SCAN", "program": "our DFT code", "energy_above_hull_meV_per_atom": 0, "magnetic_order": "antiferromagnetic"}, "notes_on_the_results": {"notes": ["The remaining notes are on the crystal's structure and ground state.", "In its magnetic order, a distortion strains the crystal by up to 0.2%, which is averaged out in the structure that is given."]}, "run_times": {"this_property": ["Our DFT code, r²SCAN single point with Bader charges (20 atoms, 288 k-points, spin-polarised): 3.6 min on 16 vCPUs (Intel Xeon)."]}}